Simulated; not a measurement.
{"formula": "Er2FeSi2", "space_group": "C2/m", "property": "band gap", "method": {"name": "HSE06, without phonons or spin–orbit coupling", "program": "our DFT code", "known_error": "In our tests HSE06 closed several narrow gaps, of up to 0.3 eV, and an optical one of 0.75 eV. A zero can also be false where the real crystal has a lower symmetry."}, "notes": ["The remaining notes are on the crystal's structure and ground state.", "Er is calculated as trivalent, with its 4f electrons held in the core, so their moment and levels are left out. Its PAW file is pslibrary's, regenerated with an added f projector that was set by agreement with VASP.", "r²SCAN puts the magnetic metals Cr, Fe and Co too low in energy beside many of their compounds, so one that has been made can seem unstable, most of all where that element is among its competing phases.", "r²SCAN can give a metal moments that are too large, or that the real one lacks, and can choose the wrong order."], "caution": "The crystal's structure or ground state is in some doubt; see the notes after the results.", "structure": {"cell": {"a": 10.373, "b": 4.137, "c": 9.915, "beta": 118.42}, "sites": [["Er", "4i", -0.0023, 0, 0.1723], ["Er", "4i", 0.1884, 0, 0.6077], ["Fe", "4i", 0.2734, 0, 0.1329], ["Si", "4i", 0.3523, 0, 0.9365], ["Si", "4i", 0.4933, 0, 0.621]], "relaxed_in": "r²SCAN", "starting_structure": "a measured one from the Crystallography Open Database"}, "values": {"band_gap_eV": 0.0}, "ground_state": {"method": "r²SCAN", "program": "our DFT code", "energy_above_hull_meV_per_atom": 2, "band_gap_eV": 0.0, "magnetic_order_without_4f_moments": "antiferromagnetic"}, "notes_on_the_results": {"notes": ["The remaining notes are on the crystal's structure and ground state.", "In its magnetic order, a distortion shifts atoms by up to 0.03 Å, which is averaged out in the structure that is given."]}, "run_times": {"this_property": ["Our DFT code, HSE06 single point with band energies (20 atoms, 56 k-points, bands at 14 k-points, spin-polarised): 25 min on 32 vCPUs (AMD EPYC).", "Our DFT code, HSE06 single point (20 atoms, 56 k-points, spin-polarised): 20 min on 32 vCPUs (AMD EPYC).", "Together these used 24 vCPU-hours."]}}